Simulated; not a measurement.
{"formula": "MgRh2SnO6", "space_group": "R3", "property": "effective masses", "method": {"name": "r²SCAN without spin–orbit coupling or phonons, as the bare bands' conductivity masses, averaged over each edge's carriers at 300 K", "program": "The DFT code and BoltzTraP2 26.3.1"}, "notes": ["A carrier's mass is the harmonic mean over directions.", "The distance to the next band is the least at one k-point, among the states within 0.1 eV of the edge.", "Spin–orbit coupling on its heavy atoms can change the masses markedly.", "Coordinates of k are in the reciprocal axes of the conventional cell.", "The remaining notes are on the crystal's structure and ground state.", "In our tests on compounds of Rh, Ir, Pd, Pt or Au with oxygen or a halogen, the gap in r²SCAN was typically 30 to 50% narrower than HSE06's, which may itself be too wide."], "caution": "Some of these results are doubtful; see the notes after them.", "structure": {"cell": {"a": 5.208, "c": 13.91}, "sites": [["Mg", "3a", 0, 0, 0], ["Rh", "3a", 0, 0, 0.2031], ["Rh", "3a", 0, 0, 0.7028], ["Sn", "3a", 0, 0, 0.5009], ["O", "9b", 0.0363, 0.6701, 0.2721], ["O", "9b", 0.0356, 0.3656, 0.7731]], "relaxed_in": "r²SCAN", "starting_structure": "a calculated one from the Alexandria database"}, "values": {"electron_mass_mₑ": 1.6, "electron_masses_by_direction_mₑ": {"in the ab plane": 1.4, "along c": 2.5}, "electron_density_of_states_mass_mₑ": 3.6, "effective_density_of_conduction_states_at_300_K_per_cm3": 1.7e+20, "conduction_bottom_at": "zone-boundary point k = (0, 0.5, 1)", "distance_to_the_next_conduction_band_eV": 0.52, "hole_mass_mₑ": 3.6, "hole_masses_by_direction_mₑ": {"in the ab plane": 4.3, "along c": 2.8}, "hole_density_of_states_mass_mₑ": 11, "effective_density_of_valence_states_at_300_K_per_cm3": 9.5e+20, "valence_top_at": "near k = (0.55, −0.37, 1.1)", "distance_to_the_next_valence_band_eV": 0.03}, "ground_state": {"method": "r²SCAN", "program": "dft", "energy_above_hull_meV_per_atom": 19, "magnetic_order": "none"}, "notes_on_the_results": {"notes": ["The gap of these bands, 1.58 eV, is well under HSE06's with spin–orbit coupling, 3.01, but HSE06 can overstate the gaps of such compounds, so either may be the nearer."], "on_the_method": {"known_error": "We have no test on bands as narrow as its holes', whose masses depend strongly on the functional, and whose real carriers often hop as small polarons."}}, "run_times": {"this_property": ["r²SCAN single point with band energies, 2 runs (10 atoms, 98 k-points): 7 s (bands at 1 k-point) and 11 s (bands at 78 k-points) on 4 vCPUs (AMD EPYC).", "r²SCAN single point with band energies, 4 runs (10 atoms, 98 k-points): from 10 s (bands at 261 k-points) to 12 s (bands at 286 k-points) on 16 vCPUs (AMD EPYC), summing to 43 s.", "BoltzTraP2, band interpolation and Boltzmann transport (10 atoms, 7 bands, 589 irreducible k-points): 10 s on 4 vCPUs (AMD EPYC).", "Together these used 13 vCPU-minutes."]}}